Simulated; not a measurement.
{"formula": "SrZnTi2O6", "space_group": "C2/c", "property": "large polarons", "method": {"name": "r²SCAN, by Fröhlich's model and Feynman's solution of it, from the band masses, the Born charges and the vibrations at Γ", "program": "dft", "known_error": "In our tests on six simple semiconductors and halides, the electrons' coupling lay within 20% of the value that follows from measurements in five (listed by Devreese, arXiv:cond-mat/0004497) and was half of it in CuCl (whose measured phonon we took from memory), and holes, edges of d or f bands and compounds of Pb, Bi or Po weren't tested."}, "notes": ["Masses are in electron masses, at the polar phonons' energy from each band edge, and α is the Fröhlich coupling. The model leaves out short-range forces, which can trap a carrier whatever its α.", "Here k is in the reciprocal vectors of the cell that is given.", "The remaining notes are on the crystal's structure and ground state.", "In a wide-gap oxide of Ti, V, Nb, Ta, Mo or W, the gap in r²SCAN is typically 0 to 15% below the measured edge of absorption, by our tests."], "values": {"electron_frohlich_coupling": 6.28, "electron_polaron_binding_meV": null, "electron_polaron_mass_m_e": null, "hole_frohlich_coupling": 4.65, "hole_polaron_binding_meV": 320, "hole_polaron_mass_m_e": null, "mean_longitudinal_polar_phonon_meV": 63}, "structure": {"cell": {"a": 9.247, "b": 11.028, "c": 6.262, "beta": 114.74}, "sites": [["Sr", "4e", 0, 0.1061, 0.25], ["Zn", "4e", 0, 0.7973, 0.25], ["Ti", "8f", 0.146, 0.4212, 0.1734], ["O", "8f", 0.0958, 0.2713, 0.06], ["O", "8f", 0.1181, 0.4558, 0.4535], ["O", "8f", 0.1379, 0.0808, 0.6889]], "relaxed_in": "r²SCAN", "starting_structure": "a calculated one from the Alexandria database"}, "ground_state": {"method": "r²SCAN", "program": "dft", "energy_above_hull_meV_per_atom": 69, "magnetic_order": "none"}, "notes_on_the_results": {"notes": ["ε∞ is 3.74 and ε₀ is 12.5, and 1/ε∞ − 1/ε₀, as a mean over directions, is 0.183. The longitudinal polar modes that screen most lie between 24 and 108 meV. One mean stands for them only roughly.", "Electrons, at a point near k = (0.11, 1, 0.14): the conductivity mass is 4.3, and α uses ⟨√m⟩² = 4.8. Summed over the polar modes, α is 6.28, and with a mean phonon of 62 meV the length √(ħ/2mω) is 3.6 Å. The polaron is bound by 441 meV, and its mass is 78. With the band's anisotropy, the coupling adds to the polaron's mass, to first order, as α = 9.05 would in a round band. By direction and band, the masses run from about 1.2 to 28 or more, so one mass stands for them only roughly. The polaron's binding and mass count as no value, since so strongly coupled a carrier may well trap itself and hop, which a large polaron's model doesn't describe. Many carriers would lie further from the edge than the band was followed, so the conductivity mass and the polaron's mass are rough.", "Holes, at the zone-boundary point k = (0, 1, 0): the conductivity mass is 2.8, and α uses ⟨√m⟩² = 2.8. Summed over the polar modes, α is 4.65, and with a mean phonon of 64 meV the length √(ħ/2mω) is 4.6 Å. The polaron is bound by 320 meV, and its mass is 12. With the band's anisotropy, the coupling adds to the polaron's mass, to first order, as α = 5.81 would in a round band. By direction and band, the masses run from about 1.2 to 6.5 or more, so one mass stands for them only roughly. The polaron's mass counts as no value, since at so strong a coupling it rises steeply with any error in α, and the carrier may trap itself.", "Each band within 0.12 eV of an edge is calculated out to 0.4 Å⁻¹ from it, and interpolated smoothly between the calculated directions. The conductivity mass is from the carriers' mean squared speed in those bands, by Boltzmann's weights. Their kT is set to two fifths of the phonons' energy, so that a parabolic band's current would be carried at that energy.", "For the coupling and the range of masses, a band is taken as a parabola in each direction, which understates α and the polaron's mass where it flattens further out. Where it doesn't reach the phonons' energy, the parabola is fitted where it comes nearest to that, and is rough. In the coupling, a split-off band counts by its Boltzmann factor at 300 K, or is left out if it's over 0.04 eV away and flat in some direction. A polaron's mass is the conductivity mass times the factor that Feynman's whole solution gives for the ellipsoid that best fits its band."]}, "run_times": {"this_property": ["r²SCAN DFPT Γ-point phonons, permittivity and Born charges with their ground state (20 atoms, 36 k-points, further k-points of its own for the field's response): 65 s on 16 vCPUs (Intel Xeon).", "r²SCAN single point with band energies, 2 runs (20 atoms, 36 k-points): 19 s (bands at 105 k-points) and 31 s (bands at 197 k-points) on 16 vCPUs (Intel Xeon).", "r²SCAN single point with band energies, 3 runs (20 atoms, 36 k-points): from 8 s (bands at 1 k-point) to 16 s (bands at 15 k-points) on 4 vCPUs (Intel Xeon), summing to 36 s.", "Together these used 33 vCPU-minutes."]}}